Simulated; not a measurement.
{"material": "amorphous Si₀.₆Hf₀.₄O₁.₇₁N₀.₁₉ on Si₃Ge", "family": "amorphous insulators on silicon, germanium and other cubic channels", "design": {"channel": "Si3Ge", "host": "Si", "guest": "Hf", "share": 0.4, "nitrogen": 0.1}, "what": "one periodic stack of amorphous Si₀.₆Hf₀.₄O₁.₇₁N₀.₁₉ and Si₃Ge(001), with two interfaces", "formula": "Hf17Ge24N10O87Si90", "method": "A stack is periodic, with two abrupt interfaces on Si₃Ge(001), and has no native oxide, interlayer, hydrogen or fixed charge. The insulator has just enough extra anions to take the electrons of the faces' cut bonds. The channel is an unstrained, ordered cell of eight atoms, and not a random alloy. The insulator was melted and quenched between the faces by the learned potential PET-MAD, with every mass set to 25 u, under restraints that keep the channel whole, its back bonds free of anions, the anions apart and the film unpolarised. Then r²SCAN relaxed it for up to about eight steps at one k-point, with the channel's inner planes held, and lined up the two sides by the potentials at their atoms. The insulator's edges are medians over 6 cells of the glass alone, which PET-MAD quenched and r²SCAN relaxed. They are from PBE0 with 1/ε∞ of exact exchange, in one snapshot of PET-MAD's zero-point and 300 K vibrations. The channel's edges are HSE06's at r²SCAN's lattice, with the valence edge raised as spin–orbit coupling raises r²SCAN's. The code is our DFT code, but for the channel's lattice and spin–orbit shift and the glass's ε∞, which are VASP's.", "check_against_measurements": {"summary": "This method failed its check, against internal photoemission from one group on 12 channels and photoemission from seven groups on silicon. Between channels, a change in the insulator's conduction edge over the channel's valence edge was 0.68 eV off (root mean square), where 0.5 was allowed and predicting no change gives 0.70. A change of insulator was 0.69 eV off for electrons, against 0.64, and 0.87 for holes, against 0.92. Without silica, both were about twice as far off as predicting no change. Against internal photoemission, the conduction edges of insulators other than silica lay 0.5 eV too low on silicon, on average, and 0.5 eV too high on germanium. Barriers for holes were 0.7 eV too high on average, and Al₂O₃'s and HfO₂'s on silicon 0.9 to 2.3 eV too high. Nine of the alloy channels weren't compared, SiGe among them. The channel's gap, which the barrier for electrons subtracts, is unchecked, as are the density, the permittivity and the bonds.", "properties": {}}, "caveats": ["The potential feels no long-range field, and it sets where the ions near the interface end up, and so the interface's dipole. Melting eight pairs again in r²SCAN moved their mean barriers by up to 0.7 eV, and the standard errors leave that out.", "A stack has a gap if r²SCAN gives it over 0.3 eV at its one k-point. The others are averaged in, and the mean is unsound if they are the majority.", "By our own rule, a cell is partly crystallised if its cations' strongest Bragg peak is over half a perfect crystal's. Glassy ones have 0.15 to 0.4 of it, and some lie between.", "The hybrid's gaps of these glasses can miss those of real films by about 2 eV either way. Silica's is 9.9 eV against a measured 8.9 (Afanas'ev and Stesmans, 2000)."], "against_photoemission": "This very pair wasn't compared. In the check's Si₀.₆Hf₀.₄O₂ on Si, the insulator's conduction edge over the channel's valence edge is 0.28 eV above one group's measured value, and the barrier for holes is 1.22 eV above one group's measured value. Nitrogen moves the valence edge, and this design may miss by another amount.", "this_stack": {"electron_barrier_ev": 2.608, "hole_barrier_ev": 3.643, "r2scan_gap_at_one_k_point_ev": 0.586}, "mean_of_all_stacks": {"electron_barrier_ev": 2.358, "hole_barrier_ev": 3.893, "percent_with_a_gap": 70.0}, "partly_crystallised": false, "strongest_bragg_peak_of_the_cations": 0.186, "mean_atom_of_the_channel_faces": {"bonds_to_insulator_anions": 2.0, "bonds_to_insulator_cations": 0.0, "bonds_along_the_face": 0.0, "share_with_under_four_bonds": 0.125}, "largest_force_left_ev_angstrom": 0.156, "quench_ps": 13.8, "structure_from_learned_potential": {"lattice_angstrom": [[10.99, 0.0, 0.0], [0.0, 10.99, 0.0], [0.0, 0.0, 31.677]], "sites_fractional": [["Si", 0.0085, 0.9964, 0.4357], ["Si", 0.2139, 0.2022, 0.4436], ["Si", 0.9975, 0.4996, 0.4307], ["Si", 0.3071, 0.7704, 0.4407], ["Si", 0.5183, 0.9914, 0.444], ["Si", 0.7152, 0.2253, 0.4324], ["Si", 0.5345, 0.4985, 0.4308], ["Si", 0.7289, 0.7135, 0.4295], ["Ge", 0.1254, 0.3576, 0.3966], ["Si", 0.3784, 0.1161, 0.3996], ["Ge", 0.1319, 0.8557, 0.397], ["Si", 0.3856, 0.6197, 0.3942], ["Ge", 0.6233, 0.3603, 0.384], ["Si", 0.8731, 0.1201, 0.3944], ["Ge", 0.6236, 0.8704, 0.3924], ["Si", 0.8747, 0.6187, 0.3873], ["Si", 0.9942, 0.2452, 0.3487], ["Ge", 0.2506, 0.9969, 0.3511], ["Si", 0.0028, 0.7483, 0.3478], ["Ge", 0.2503, 0.4988, 0.3505], ["Si", 0.4858, 0.2393, 0.3474], ["Ge", 0.7503, 0.998, 0.3481], ["Si", 0.499, 0.7468, 0.3476], ["Ge", 0.7493, 0.4948, 0.3441], ["Si", 0.1236, 0.1264, 0.3036], ["Si", 0.3764, 0.3736, 0.3036], ["Si", 0.1236, 0.6264, 0.3036], ["Si", 0.3764, 0.8736, 0.3036], ["Si", 0.6236, 0.1264, 0.3036], ["Si", 0.8764, 0.3736, 0.3036], ["Si", 0.6236, 0.6264, 0.3036], ["Si", 0.8764, 0.8736, 0.3036], ["Si", 0.9986, 0.0014, 0.2612], ["Si", 0.2514, 0.2486, 0.2612], ["Si", 0.9986, 0.5014, 0.2612], ["Si", 0.2514, 0.7486, 0.2612], ["Si", 0.4986, 0.0014, 0.2612], ["Si", 0.7514, 0.2486, 0.2612], ["Si", 0.4986, 0.5014, 0.2612], ["Si", 0.7514, 0.7486, 0.2612], ["Ge", 0.1236, 0.3736, 0.2178], ["Si", 0.3764, 0.1264, 0.2178], ["Ge", 0.1236, 0.8736, 0.2178], ["Si", 0.3764, 0.6264, 0.2178], ["Ge", 0.6236, 0.3736, 0.2178], ["Si", 0.8764, 0.1264, 0.2178], ["Ge", 0.6236, 0.8736, 0.2178], ["Si", 0.8764, 0.6264, 0.2178], ["Si", 0.9986, 0.2486, 0.1735], ["Ge", 0.2514, 0.0014, 0.1735], ["Si", 0.9986, 0.7486, 0.1735], ["Ge", 0.2514, 0.5014, 0.1735], ["Si", 0.4986, 0.2486, 0.1735], ["Ge", 0.7514, 0.0014, 0.1735], ["Si", 0.4986, 0.7486, 0.1735], ["Ge", 0.7514, 0.5014, 0.1735], ["Si", 0.1236, 0.1264, 0.1301], ["Si", 0.3764, 0.3736, 0.1301], ["Si", 0.1236, 0.6264, 0.1301], ["Si", 0.3764, 0.8736, 0.1301], ["Si", 0.6236, 0.1264, 0.1301], ["Si", 0.8764, 0.3736, 0.1301], ["Si", 0.6236, 0.6264, 0.1301], ["Si", 0.8764, 0.8736, 0.1301], ["Si", 0.0055, 0.9927, 0.0899], ["Si", 0.2585, 0.2479, 0.0844], ["Si", 0.9987, 0.4977, 0.0884], ["Si", 0.2491, 0.7494, 0.0869], ["Si", 0.4983, 0.0037, 0.0863], ["Si", 0.7454, 0.2573, 0.0895], ["Si", 0.499, 0.5002, 0.0882], ["Si", 0.7531, 0.7512, 0.0886], ["Ge", 0.118, 0.3688, 0.0442], ["Si", 0.3915, 0.1285, 0.0366], ["Ge", 0.1203, 0.8685, 0.0416], ["Si", 0.37, 0.6184, 0.0455], ["Ge", 0.5922, 0.347, 0.0434], ["Si", 0.8805, 0.1277, 0.056], ["Ge", 0.6302, 0.8781, 0.0456], ["Si", 0.8737, 0.6221, 0.0465], ["Si", 0.0025, 0.2229, 0.0071], ["Ge", 0.2276, 0.0208, 0.998], ["Si", 0.0171, 0.714, 0.0015], ["Ge", 0.2298, 0.5023, 0.9978], ["Si", 0.5278, 0.161, 0.975], ["Ge", 0.7604, 0.0243, 0.0068], ["Si", 0.5062, 0.7398, 0.0095], ["Ge", 0.7, 0.5222, 0.0155], ["Si", 0.9685, 0.6165, 0.7306], ["O", 0.8859, 0.8905, 0.8943], ["O", 0.2644, 0.4352, 0.9482], ["O", 0.3585, 0.0213, 0.6122], ["O", 0.996, 0.3282, 0.6341], ["Si", 0.3139, 0.6473, 0.5329], ["O", 0.5022, 0.0382, 0.9462], ["O", 0.4453, 0.4233, 0.8037], ["Hf", 0.0187, 0.7761, 0.6407], ["O", 0.8133, 0.6447, 0.9041], ["Hf", 0.96, 0.5485, 0.8806], ["O", 0.0686, 0.2984, 0.7988], ["Si", 0.4844, 0.2903, 0.8267], ["O", 0.6066, 0.2426, 0.8036], ["O", 0.4041, 0.792, 0.6468], ["O", 0.043, 0.6915, 0.6967], ["O", 0.9143, 0.484, 0.7108], ["N", 0.295, 0.0158, 0.7667], ["O", 0.7972, 0.6206, 0.6531], ["O", 0.6197, 0.1207, 0.4468], ["Hf", 0.0119, 0.5805, 0.5412], ["Si", 0.1882, 0.375, 0.9084], ["Hf", 0.5327, 0.2955, 0.662], ["Si", 0.5709, 0.3738, 0.9169], ["O", 0.6173, 0.5944, 0.6011], ["O", 0.1947, 0.5643, 0.5469], ["O", 0.1104, 0.1342, 0.9908], ["O", 0.3925, 0.8871, 0.4473], ["O", 0.1183, 0.0996, 0.6271], ["O", 0.8363, 0.6749, 0.7448], ["O", 0.5248, 0.3119, 0.8742], ["N", 0.6842, 0.156, 0.9803], ["O", 0.2627, 0.76, 0.7278], ["N", 0.3525, 0.2148, 0.8205], ["O", 0.596, 0.6439, 0.685], ["Si", 0.6626, 0.679, 0.6398], ["N", 0.2687, 0.987, 0.941], ["O", 0.5706, 0.1361, 0.6364], ["Si", 0.6562, 0.2619, 0.7565], ["O", 0.7843, 0.3302, 0.7539], ["O", 0.5628, 0.9494, 0.4922], ["O", 0.3876, 0.186, 0.7047], ["O", 0.7167, 0.3473, 0.9259], ["O", 0.9252, 0.1321, 0.6711], ["O", 0.6917, 0.9075, 0.7642], ["O", 0.111, 0.0969, 0.4488], ["Hf", 0.1572, 0.9002, 0.7339], ["O", 0.4238, 0.8261, 0.9786], ["N", 0.1732, 0.8543, 0.6174], ["O", 0.6689, 0.5139, 0.5262], ["O", 0.3299, 0.7657, 0.564], ["Si", 0.8399, 0.7805, 0.9253], ["O", 0.9592, 0.7498, 0.533], ["O", 0.4992, 0.2931, 0.9532], ["O", 0.2594, 0.9886, 0.6895], ["O", 0.2387, 0.3096, 0.5725], ["O", 0.0478, 0.0499, 0.9117], ["Si", 0.7827, 0.2283, 0.9455], ["O", 0.5022, 0.7668, 0.7697], ["O", 0.7997, 0.7533, 0.4721], ["O", 0.885, 0.4661, 0.8333], ["N", 0.2206, 0.0128, 0.8548], ["Hf", 0.5135, 0.9466, 0.6356], ["O", 0.4008, 0.1693, 0.5345], ["O", 0.1962, 0.0678, 0.5551], ["O", 0.8994, 0.905, 0.6293], ["O", 0.1218, 0.6211, 0.9862], ["O", 0.2307, 0.4271, 0.8627], ["Si", 0.6494, 0.9887, 0.7248], ["Hf", 0.3326, 0.4488, 0.5955], ["Hf", 0.1407, 0.8325, 0.8427], ["O", 0.2212, 0.2475, 0.4925], ["Hf", 0.6835, 0.7291, 0.7822], ["O", 0.6455, 0.8197, 0.631], ["N", 0.5035, 0.9582, 0.7052], ["O", 0.5555, 0.5186, 0.9153], ["Si", 0.5061, 0.4828, 0.7603], ["O", 0.5238, 0.4126, 0.4737], ["N", 0.6403, 0.5506, 0.7664], ["Si", 0.2122, 0.0073, 0.6034], ["Si", 0.575, 0.6035, 0.5515], ["O", 0.9447, 0.7552, 0.9598], ["O", 0.9515, 0.94, 0.4794], ["O", 0.6478, 0.138, 0.7311], ["O", 0.4612, 0.8266, 0.901], ["O", 0.0038, 0.5263, 0.4798], ["O", 0.555, 0.3557, 0.7317], ["O", 0.5883, 0.7472, 0.5385], ["O", 0.7544, 0.9734, 0.6892], ["Si", 0.9088, 0.0187, 0.9197], ["Hf", 0.9405, 0.4043, 0.7796], ["O", 0.2893, 0.6958, 0.4854], ["O", 0.4117, 0.5574, 0.7327], ["Si", 0.2784, 0.295, 0.7], ["Hf", 0.5384, 0.1723, 0.5703], ["Si", 0.3678, 0.0381, 0.7189], ["O", 0.4878, 0.3364, 0.6025], ["O", 0.2677, 0.3664, 0.7434], ["Hf", 0.6079, 0.6906, 0.9042], ["N", 0.6249, 0.7321, 0.8437], ["O", 0.0474, 0.4226, 0.9133], ["Hf", 0.892, 0.4698, 0.6237], ["Hf", 0.2378, 0.3527, 0.8047], ["O", 0.4579, 0.9982, 0.8306], ["O", 0.6009, 0.6363, 0.9898], ["Si", 0.8737, 0.8386, 0.5048], ["O", 0.2779, 0.607, 0.6256], ["O", 0.2955, 0.7544, 0.834], ["N", 0.4281, 0.5519, 0.5487], ["O", 0.9055, 0.2695, 0.9712], ["Si", 0.8924, 0.9874, 0.672], ["O", 0.6937, 0.391, 0.6631], ["O", 0.3489, 0.3714, 0.6626], ["O", 0.7029, 0.8097, 0.9401], ["O", 0.0387, 0.558, 0.7708], ["O", 0.5789, 0.9832, 0.5719], ["Si", 0.047, 0.2014, 0.6536], ["Si", 0.6465, 0.3835, 0.5024], ["O", 0.8926, 0.4602, 0.5636], ["Si", 0.2934, 0.7511, 0.6139], ["O", 0.6315, 0.6078, 0.4433], ["Hf", 0.4269, 0.7288, 0.7123], ["Si", 0.3267, 0.061, 0.8172], ["O", 0.0013, 0.9214, 0.6988], ["Si", 0.4131, 0.9212, 0.9382], ["O", 0.0537, 0.6933, 0.8708], ["O", 0.005, 0.6121, 0.6096], ["O", 0.7711, 0.9036, 0.5336], ["O", 0.6414, 0.2765, 0.5372], ["Si", 0.1912, 0.0772, 0.9025], ["Si", 0.6235, 0.8913, 0.5333], ["Hf", 0.7277, 0.5168, 0.7096], ["O", 0.8233, 0.1346, 0.9079], ["O", 0.2076, 0.2253, 0.9088], ["O", 0.1441, 0.2435, 0.69], ["O", 0.0737, 0.8582, 0.7884], ["O", 0.8786, 0.9866, 0.9691], ["Hf", 0.4586, 0.822, 0.8305], ["O", 0.7497, 0.3282, 0.4697], ["Si", 0.257, 0.1964, 0.5393]]}, "structure_after_r2scan": {"lattice_angstrom": [[10.99, 0.0, 0.0], [0.0, 10.99, 0.0], [0.0, 0.0, 31.677]], "sites_fractional": [["Si", 0.0087, 0.0064, 0.4324], ["Si", 0.212, 0.2127, 0.4394], ["Si", 0.9937, 0.5058, 0.4294], ["Si", 0.3009, 0.7781, 0.4364], ["Si", 0.5139, 0.0006, 0.44], ["Si", 0.7151, 0.2328, 0.4309], ["Si", 0.5336, 0.5073, 0.4285], ["Si", 0.7301, 0.7204, 0.4268], ["Ge", 0.1217, 0.3646, 0.3946], ["Si", 0.3771, 0.1248, 0.3987], ["Ge", 0.1281, 0.861, 0.3953], ["Si", 0.3832, 0.6244, 0.3933], ["Ge", 0.6209, 0.3658, 0.3829], ["Si", 0.8724, 0.1279, 0.3933], ["Ge", 0.6227, 0.8759, 0.3912], ["Si", 0.8743, 0.6244, 0.3854], ["Si", 0.9943, 0.2475, 0.3474], ["Ge", 0.252, 0.0006, 0.3502], ["Si", 0.0044, 0.7509, 0.3463], ["Ge", 0.2511, 0.502, 0.3493], ["Si", 0.4866, 0.2411, 0.3462], ["Ge", 0.7522, 0.0013, 0.3473], ["Si", 0.5001, 0.7486, 0.3468], ["Ge", 0.7506, 0.4963, 0.3432], ["Si", 0.1236, 0.1264, 0.3036], ["Si", 0.3764, 0.3736, 0.3036], ["Si", 0.1236, 0.6264, 0.3036], ["Si", 0.3764, 0.8736, 0.3036], ["Si", 0.6236, 0.1264, 0.3036], ["Si", 0.8764, 0.3736, 0.3036], ["Si", 0.6236, 0.6264, 0.3036], ["Si", 0.8764, 0.8736, 0.3036], ["Si", 0.9986, 0.0014, 0.2612], ["Si", 0.2514, 0.2486, 0.2612], ["Si", 0.9986, 0.5014, 0.2612], ["Si", 0.2514, 0.7486, 0.2612], ["Si", 0.4986, 0.0014, 0.2612], ["Si", 0.7514, 0.2486, 0.2612], ["Si", 0.4986, 0.5014, 0.2612], ["Si", 0.7514, 0.7486, 0.2612], ["Ge", 0.1236, 0.3736, 0.2178], ["Si", 0.3764, 0.1264, 0.2178], ["Ge", 0.1236, 0.8736, 0.2178], ["Si", 0.3764, 0.6264, 0.2178], ["Ge", 0.6236, 0.3736, 0.2178], ["Si", 0.8764, 0.1264, 0.2178], ["Ge", 0.6236, 0.8736, 0.2178], ["Si", 0.8764, 0.6264, 0.2178], ["Si", 0.9986, 0.2486, 0.1735], ["Ge", 0.2514, 0.0014, 0.1735], ["Si", 0.9986, 0.7486, 0.1735], ["Ge", 0.2514, 0.5014, 0.1735], ["Si", 0.4986, 0.2486, 0.1735], ["Ge", 0.7514, 0.0014, 0.1735], ["Si", 0.4986, 0.7486, 0.1735], ["Ge", 0.7514, 0.5014, 0.1735], ["Si", 0.1236, 0.1264, 0.1301], ["Si", 0.3764, 0.3736, 0.1301], ["Si", 0.1236, 0.6264, 0.1301], ["Si", 0.3764, 0.8736, 0.1301], ["Si", 0.6236, 0.1264, 0.1301], ["Si", 0.8764, 0.3736, 0.1301], ["Si", 0.6236, 0.6264, 0.1301], ["Si", 0.8764, 0.8736, 0.1301], ["Si", 0.0039, 0.994, 0.0893], ["Si", 0.2574, 0.2501, 0.0837], ["Si", 0.9969, 0.4997, 0.0882], ["Si", 0.245, 0.7524, 0.0862], ["Si", 0.4973, 0.0053, 0.0858], ["Si", 0.7443, 0.2583, 0.0893], ["Si", 0.4958, 0.5048, 0.0876], ["Si", 0.751, 0.7535, 0.0883], ["Ge", 0.1168, 0.3727, 0.0433], ["Si", 0.3916, 0.132, 0.0355], ["Ge", 0.1158, 0.8716, 0.039], ["Si", 0.3666, 0.6234, 0.0445], ["Ge", 0.5881, 0.3463, 0.0435], ["Si", 0.8801, 0.1302, 0.0551], ["Ge", 0.6301, 0.8819, 0.0443], ["Si", 0.8712, 0.6242, 0.0457], ["Si", 0.0013, 0.2265, 0.0062], ["Ge", 0.2239, 0.0274, 0.9967], ["Si", 0.011, 0.7165, 0.9993], ["Ge", 0.225, 0.5097, 0.9971], ["Si", 0.5266, 0.1631, 0.9734], ["Ge", 0.7606, 0.0286, 0.0058], ["Si", 0.5039, 0.7446, 0.0085], ["Ge", 0.6895, 0.526, 0.0186], ["Si", 0.9622, 0.6315, 0.7242], ["O", 0.869, 0.8977, 0.8926], ["O", 0.258, 0.4393, 0.9473], ["O", 0.3598, 0.0472, 0.6078], ["O", 0.0083, 0.3532, 0.6296], ["Si", 0.308, 0.6657, 0.5297], ["O", 0.5009, 0.0433, 0.9433], ["O", 0.4394, 0.4435, 0.8033], ["Hf", 0.018, 0.8094, 0.6377], ["O", 0.7996, 0.657, 0.9012], ["Hf", 0.9532, 0.5664, 0.8811], ["O", 0.0651, 0.3138, 0.7956], ["Si", 0.4825, 0.3096, 0.8255], ["O", 0.6088, 0.271, 0.8027], ["O", 0.4013, 0.8154, 0.6438], ["O", 0.0349, 0.7169, 0.6927], ["O", 0.9099, 0.5059, 0.6988], ["N", 0.2916, 0.0358, 0.7638], ["O", 0.7855, 0.6374, 0.6472], ["O", 0.6211, 0.1262, 0.4441], ["Hf", 0.0078, 0.6026, 0.5386], ["Si", 0.1797, 0.3833, 0.9076], ["Hf", 0.5198, 0.3136, 0.6594], ["Si", 0.5685, 0.3798, 0.9168], ["O", 0.5961, 0.6134, 0.5988], ["O", 0.1893, 0.5838, 0.5452], ["O", 0.1047, 0.1379, 0.9862], ["O", 0.3868, 0.8947, 0.4412], ["O", 0.122, 0.1248, 0.6242], ["O", 0.8297, 0.682, 0.741], ["O", 0.5205, 0.3227, 0.8734], ["N", 0.6835, 0.1582, 0.9781], ["O", 0.2567, 0.7805, 0.7237], ["N", 0.3536, 0.2307, 0.8171], ["O", 0.5869, 0.6633, 0.6817], ["Si", 0.6515, 0.6966, 0.6361], ["N", 0.2665, 0.9947, 0.9391], ["O", 0.5663, 0.1561, 0.6338], ["Si", 0.652, 0.2848, 0.7548], ["O", 0.7787, 0.3581, 0.7495], ["O", 0.5474, 0.9606, 0.4893], ["O", 0.3824, 0.206, 0.7015], ["O", 0.7144, 0.3516, 0.9244], ["O", 0.923, 0.1595, 0.6661], ["O", 0.6937, 0.919, 0.7594], ["O", 0.1163, 0.1011, 0.4449], ["Hf", 0.1539, 0.9213, 0.7317], ["O", 0.425, 0.8276, 0.9752], ["N", 0.174, 0.8793, 0.6131], ["O", 0.6632, 0.5257, 0.5246], ["O", 0.3281, 0.7844, 0.5605], ["Si", 0.8272, 0.7902, 0.9252], ["O", 0.9533, 0.7709, 0.531], ["O", 0.4971, 0.2961, 0.9518], ["O", 0.2583, 0.0069, 0.6868], ["O", 0.2326, 0.3316, 0.567], ["O", 0.0479, 0.0344, 0.9051], ["Si", 0.7827, 0.2349, 0.945], ["O", 0.4976, 0.7861, 0.7679], ["O", 0.801, 0.7629, 0.469], ["O", 0.8885, 0.4887, 0.8311], ["N", 0.2249, 0.0284, 0.852], ["Hf", 0.5126, 0.9672, 0.6335], ["O", 0.3957, 0.1907, 0.5296], ["O", 0.1925, 0.0886, 0.5513], ["O", 0.8982, 0.9359, 0.6246], ["O", 0.116, 0.6253, 0.9823], ["O", 0.2272, 0.4348, 0.8622], ["Si", 0.6486, 0.0085, 0.7227], ["Hf", 0.325, 0.469, 0.5916], ["Hf", 0.1333, 0.8531, 0.8412], ["O", 0.2136, 0.2647, 0.4876], ["Hf", 0.677, 0.7435, 0.7808], ["O", 0.6418, 0.8385, 0.6277], ["N", 0.5025, 0.9806, 0.7029], ["O", 0.5519, 0.5247, 0.9141], ["Si", 0.497, 0.5003, 0.7588], ["O", 0.5217, 0.422, 0.4714], ["N", 0.6314, 0.5698, 0.7628], ["Si", 0.2131, 0.0317, 0.5997], ["Si", 0.5671, 0.618, 0.5482], ["O", 0.938, 0.753, 0.9562], ["O", 0.9475, 0.954, 0.4757], ["O", 0.6504, 0.1558, 0.7324], ["O", 0.4533, 0.8375, 0.8977], ["O", 0.004, 0.5423, 0.4776], ["O", 0.5446, 0.3718, 0.7311], ["O", 0.5858, 0.761, 0.5343], ["O", 0.7513, 0.0004, 0.6853], ["Si", 0.9073, 0.022, 0.918], ["Hf", 0.9375, 0.4212, 0.7778], ["O", 0.277, 0.7124, 0.4825], ["O", 0.4038, 0.5765, 0.7309], ["Si", 0.2726, 0.3155, 0.6986], ["Hf", 0.5277, 0.188, 0.5681], ["Si", 0.3652, 0.0578, 0.7165], ["O", 0.4757, 0.3528, 0.5992], ["O", 0.2664, 0.3847, 0.7424], ["Hf", 0.5993, 0.6979, 0.9026], ["N", 0.6148, 0.7415, 0.8416], ["O", 0.0405, 0.4356, 0.9113], ["Hf", 0.9079, 0.5019, 0.6244], ["Hf", 0.2345, 0.3669, 0.8038], ["O", 0.4604, 0.0121, 0.8251], ["O", 0.5977, 0.6386, 0.9893], ["Si", 0.8677, 0.855, 0.5014], ["O", 0.2768, 0.6293, 0.6226], ["O", 0.2843, 0.7734, 0.8287], ["N", 0.4208, 0.5672, 0.5435], ["O", 0.9043, 0.2782, 0.9708], ["Si", 0.8891, 0.0155, 0.6681], ["O", 0.6734, 0.409, 0.6624], ["O", 0.3373, 0.3917, 0.6601], ["O", 0.6901, 0.8176, 0.9397], ["O", 0.0347, 0.5671, 0.7627], ["O", 0.5722, 0.9988, 0.5685], ["Si", 0.0488, 0.2255, 0.6506], ["Si", 0.6434, 0.3946, 0.5007], ["O", 0.8922, 0.4878, 0.564], ["Si", 0.2923, 0.773, 0.6108], ["O", 0.6322, 0.6151, 0.4405], ["Hf", 0.4225, 0.7473, 0.7108], ["Si", 0.3284, 0.0769, 0.8145], ["O", 0.9991, 0.948, 0.6942], ["Si", 0.4096, 0.9278, 0.9368], ["O", 0.0458, 0.7072, 0.8664], ["O", 0.0105, 0.6435, 0.6073], ["O", 0.7619, 0.9231, 0.5276], ["O", 0.636, 0.287, 0.5352], ["Si", 0.1894, 0.0837, 0.9006], ["Si", 0.6149, 0.9069, 0.5299], ["Hf", 0.7192, 0.5347, 0.7061], ["O", 0.8306, 0.1444, 0.9072], ["O", 0.1917, 0.2325, 0.9068], ["O", 0.1387, 0.2617, 0.6898], ["O", 0.07, 0.8827, 0.7866], ["O", 0.8778, 0.9874, 0.9671], ["Hf", 0.4503, 0.8367, 0.8292], ["O", 0.7471, 0.3377, 0.4681], ["Si", 0.2518, 0.2172, 0.5347]]}, "definitions": "The barrier for holes is the channel's valence edge less the insulator's, and that for electrons is the insulator's conduction edge less the channel's. By our own rule, the glass's valence edge passes over one filled level for every 20 anions, which in oxides usually puts it 0.2 to 0.7 eV under the highest, and with nitrogen can put it further. Its conduction edge passes over up to as many empty levels that are spread over fewer than ten atoms.", "run_times": ["r²SCAN and HSE06 on the channel's crystal in our DFT code (8 atoms): 120 s on 16 vCPUs (Intel Xeon).", "melt, quench and vibrations of the glass with PET-MAD, 6 runs (110 atoms): 2,284 to 2,902 s each on 4 vCPUs (AMD EPYC).", "r²SCAN relaxation of the glass in our DFT code, 6 runs (110 atoms): 137 to 365 s each on 16 vCPUs (AMD EPYC, Intel Xeon).", "levels of the glass in our DFT code, once with HSE06 and twice with dielectric-dependent PBE0, 6 runs (110 atoms): 372 to 637 s each on 16 vCPUs (AMD EPYC, Intel Xeon).", "melt and quench of the insulator on the channel with PET-MAD, 10 runs (228 atoms): 1,138 to 1,678 s each on 16 vCPUs (AMD EPYC).", "r²SCAN relaxation of the stack in our DFT code, 10 runs (228 atoms): 170 to 402 s each on 16 vCPUs (AMD EPYC, Intel Xeon)."]}